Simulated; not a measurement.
{"formula": "CaHfNi4Si4", "space_group": "P4/mmm", "property": "electric field gradients and quadrupole couplings", "method": {"name": "r²SCAN", "program": "our DFT code", "known_error": "In our tests on 74 crystals, 83 quadrupole couplings of various elements lay typically 10% from the measured ones, and within 25% four times in five, though small ones can be far off."}, "notes": ["The gradients are for atoms at rest. Vzz is the tensor's principal value of largest size. A coupling is the size of eQVzz/h, for the isotope's tabulated quadrupole moment Q (Stone, IAEA, INDC(NDS)-0833, 2021). A site's number counts its element's sites in the structure's order.", "Spin–orbit coupling is left out, which can move the gradients at and beside Hf. In our tests it moved some heavy elements' by next to nothing, and Bi's in Bi₂Se₃ by over half.", "The gradient at Ni is less sure than the known error says. In our repeats of gradients over 0.3 × 10²¹ V/m² that passed our other checks, our DFT code's and VASP's sizes differed by over a quarter at 17 of 48 sites of Ni and 12 of 44 of Ir, against 4% of all others."], "caution": "Some of these results are doubtful; see the notes after them.", "structure": {"cell": {"a": 3.849, "c": 9.58}, "sites": [["Ca", "1a", 0, 0, 0], ["Hf", "1d", 0.5, 0.5, 0.5], ["Ni", "4i", 0, 0.5, 0.2584], ["Si", "2g", 0, 0, 0.3794], ["Si", "2h", 0.5, 0.5, 0.1322]], "relaxed_in": "r²SCAN", "starting_structure": "a calculated one, made by putting other elements into a structure from the Materials Project or the Crystallography Open Database and relaxing it with the learned potential PET-OMat"}, "values": {"sites": {"Ca": {"Vzz_1e21_V_per_m2": -0.44, "asymmetry": 0.0, "Vzz_axis": "along c", "isotope": "43Ca", "quadrupole_coupling_size_MHz": 0.43, "highest_NQR_line_MHz": 0.092}, "Hf": {"Vzz_1e21_V_per_m2": -3.14, "asymmetry": 0.0, "isotope": "177Hf", "quadrupole_coupling_size_MHz": 256, "highest_NQR_line_MHz": 54.9}, "Ni": {"Vzz_1e21_V_per_m2": 0.56, "asymmetry": 0.72, "isotope": "61Ni", "quadrupole_coupling_size_MHz": 2.21, "highest_NQR_line_MHz": 1.2}, "Si1": {"Vzz_1e21_V_per_m2": 0.8, "asymmetry": 0.0}, "Si2": {"Vzz_1e21_V_per_m2": 2.3, "asymmetry": 0.0}}}, "ground_state": {"method": "r²SCAN", "program": "our DFT code", "energy_above_hull_meV_per_atom": 15, "magnetic_order": "none"}, "notes_on_the_results": {"notes": ["At Hf, Ni, Si1 and Si2, a coarser mesh of k-points may change the gradient by up to a quarter, or by 0.04 × 10²¹ V/m² where it is small."]}, "run_times": {"this_property": ["Our DFT code, r²SCAN single point with electric field gradients (10 atoms, 2,700 k-points): 21 s on 16 vCPUs (AMD EPYC).", "Our DFT code, r²SCAN single point with electric field gradients (10 atoms, 1,296 k-points): 32 s on 4 vCPUs (AMD EPYC).", "Together these used 7.7 vCPU-minutes."]}}